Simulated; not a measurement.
{"formula": "Ag2HgSiTe2Se2", "space_group": "Fmm2", "property": "infrared spectrum", "method": {"name": "r²SCAN+rVV10, from the harmonic vibrations at Γ and the Born charges, with the response to a field in r²SCAN", "program": "dft", "known_error": "In our tests of r²SCAN on 200 measured infrared and Raman lines of 41 crystals, half of the frequencies were within 1.6% and nine in ten within 7%, soft ones worst, but no intensity was compared with a measurement."}, "notes": ["By symmetry, the optical modes are 3A2, seen in Raman spectra alone; and 6A1 + 6B1 + 6B2, seen in both Raman and infrared spectra.", "Only a few kinds of bond are examined in naming a mode's motion, so it may also stretch others.", "The lines are at their harmonic, transverse frequencies, and a negative one is imaginary. Stability away from Γ wasn't calculated. Intensities are areas, averaged over directions and for a mole of the formula as it's written. A relative one has the largest as 100, and is null where symmetry forbids the line. Brackets give the direction of the field that is absorbed. Only the main shares of the kinetic energy are given.", "The values leave out spin–orbit coupling.", "The remaining notes are on the crystal's structure and ground state.", "r²SCAN+rVV10 puts Cu's and Ag's filled d levels too high, so such a compound's gap is typically 0.6 to 1.1 eV too narrow, and can close."], "caution": "Some of these results are doubtful; see the notes after them.", "structure": {"cell": {"a": 8.542, "b": 8.739, "c": 12.099}, "sites": [["Ag", "8b", 0.25, 0.25, 0], ["Hg", "4a", 0, 0, 0.2464], ["Si", "4a", 0, 0, 0.7229], ["Te", "8c", 0, 0.2215, 0.8571], ["Se", "8d", 0.2218, 0, 0.617]], "relaxed_in": "r²SCAN+rVV10", "starting_structure": "a calculated one from the Open Quantum Materials Database"}, "values": {"infrared_active_lines": 18, "strongest_line_cm-1": null}, "ground_state": {"method": "r²SCAN+rVV10", "program": "dft", "energy_above_hull_meV_per_atom": 77, "magnetic_order": "none"}, "notes_on_the_results": {"notes": ["In r²SCAN+rVV10 the least direct gap is only 0.23 eV, under our limit of 0.3 eV, below which the response to a field may not be converged. So the spectrum's numbers are only as calculated, and none but the number of lines counts as a value.", "The Born charges, as means over directions and each element's atoms, are 1.21 for Ag, 2.79 for Hg, 2.62 for Si, −1.66 for Te and −2.26 for Se. A line's dipole needn't follow from the mean Born charges, since their principal values run from 1.67 to 3.51 for Hg, from 2.05 to 3.11 for Si, from −2.95 to −0.73 for Te and from −3.58 to −1.54 for Se.", "The lowest frequency is too near zero to tell whether the crystal would distort, since for such a vibration a real one under 20 cm⁻¹ can't be told from an imaginary one.", "The highest longitudinal wave lies at 399 cm⁻¹."]}, "run_times": {"this_property": ["r²SCAN+rVV10 finite-difference Γ-point phonons with their ground state, 2 runs (8 atoms): 72 s (180 k-points) and 6.9 min (768 k-points) on 16 vCPUs (AMD EPYC).", "r²SCAN DFPT permittivity and Born charges with their ground state (8 atoms, 180 k-points, further k-points of its own for the field's response): 3.1 min on 16 vCPUs (Intel Xeon).", "Together these used 3.0 vCPU-hours."]}}